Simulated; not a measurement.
{"formula": "Ba2Pd2Sn", "space_group": "C2/c", "property": "optical response and colour of a metal", "method": {"name": "r²SCAN", "program": "dft", "known_error": "In our tests on 21 metals, its reflectance near 633 nm missed the measured one by 4 percentage points in the median, but by 19 to 28 in copper, TiN and AuAl₂, and in an earlier test by 38 in VN."}, "notes": ["The spectrum is that of independent particles, without local fields or spin–orbit coupling. The free electrons' damping isn't calculated, but taken as 0.1 eV. The transitions between bands are smeared by 0.1 eV, and their lifetimes, which would smooth peaks and dips, are left out.", "A reflectance is a flat surface's at normal incidence, and the colour is that of its mirror reflection in daylight. They and ε are means over polarisations. The film is free-standing and has that mean ε, and the sunlight is AM1.5G. The sphere is far smaller than the wavelength, and a value for a range is a mean over photon energy.", "The lowest plasmon is taken as the first energy at which ε₁ rises through zero with an ε₂ under 2, or under 5 if that zero is sharp. The strongest peak of energy loss can lie far higher. Over 8 eV ε₁ often grazes zero, so the plasmon can be many eV wide, and another zero could have counted. Its energy hasn't been tested against measurement."], "caution": "The crystal's structure or ground state is in some doubt; see the notes after the results.", "structure": {"cell": {"a": 10.638, "b": 6.248, "c": 8.676, "beta": 103.37}, "sites": [["Ba", "8f", 0.1475, 0.1409, 0.1447], ["Pd", "8f", 0.1312, 0.369, 0.4984], ["Sn", "4e", 0, 0.6239, 0.25]], "relaxed_in": "r²SCAN", "starting_structure": "a calculated one from the Alexandria database"}, "values": {"unscreened_plasma_energy_of_free_electrons_eV": 2.26, "least_unscreened_plasma_energy_over_polarisations_eV": 1.73, "polarisation_of_plasmon_and_onset": "in the direction in which the crystal conducts best", "lowest_plasmon_eV": 9.29, "interband_onset_eV": null, "reflectance_percent": {"450 nm": 42, "550 nm": 51, "633 nm": 51, "650 nm": 51}, "permittivity_at_633_nm": {"ε1": 0.59, "ε2": 14}, "interband_ε2": {"0.5 eV": 51, "0.75 eV": 31, "1 eV": 24, "1.25 eV": 22, "1.5 eV": 19, "2 eV": 14, "3 eV": 8.0, "5 eV": 5.5}, "colour_CIELAB": {"L*": 76, "a*": -2, "b*": 8, "C*": 8}, "sunlight_absorbed_by_an_opaque_piece_percent": 49, "daylight_through_a_10_nm_film_percent": 33, "width_of_hyperbolic_range_eV": 0.0, "absorption_of_a_small_sphere_in_water_um2_per_um3": {"400 to 700 nm": 24, "700 to 1350 nm": 6.2}, "mean_interband_ε2_from_800_to_2500_nm": 28}, "ground_state": {"method": "r²SCAN", "program": "dft", "energy_above_hull_meV_per_atom": 44, "magnetic_order": "none"}, "notes_on_the_results": {"notes": ["The free electrons' plasma energy is 2.26 eV (2.6 at 31° from a, 2.4 at 44° from c and 1.7 along b). The plasmon is given for light polarised in the direction in which the crystal conducts best. That polarisation's ε₁ first rises through zero at 0.33 eV, but with an ε₂ of 96 that is too damped to count as a plasmon. The lowest zero that is sharp, or has little loss, is the plasmon at 9.29 eV.", "For light polarised in the direction in which the crystal conducts best, the ε₂ of the transitions between bands is already over 1 at 0.3 eV, the lowest energy that is looked at, so no onset is given. A clear window, in which it stays under 1 just above the plasmon, is looked for only where the plasmon lies under 5 eV.", "At 633 nm, by axis, ε is −8.2 + 11i at 11° from c, 3.7 + 15i along b and 6.3 + 16i at 24° from a. Depending on the polarisation, the reflectance runs from 45 to 63%, a contrast of 19 points by the unrounded values.", "The absorption of a small sphere of it in water has no strong, clear peak between 0.5 and 5 eV, but rises to 85 μm² per μm³ by 5 eV. The sphere's plasmon needs ε₁ near −3.5 and a small ε₂.", "From 0.3 eV, the lowest energy that is looked at, to 3.59 eV, ε₁ is negative for one polarisation and positive for another, and that is the widest of several such stretches. But to count as hyperbolic it has to be larger in size than ε₂ in both, and no such range is 0.05 eV wide. Within that stretch it comes nearest at 0.88 eV, where ε is −17 + 33i at 20° from a and 10 + 16i along b.", "The remaining notes are on the crystal's structure and ground state.", "The crystal lies 44 meV per atom above another structure of this formula, one built by analogy with a form of Sr₂Pd₂Al, in space group Fdd2."]}, "run_times": {"this_property": ["r²SCAN single point with independent-particle optics (10 atoms, 240 k-points, 188 bands, k·p interpolation between the k-points): 1.9 min on 16 vCPUs (Intel Xeon)."]}}